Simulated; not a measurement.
{"formula": "HfIrPtCu", "space_group": "Pmmm", "property": "plasma frequency and Fermi velocity", "method": {"name": "r²SCAN", "program": "The DFT code and BoltzTraP2 26.3.1", "known_error": "In our tests on 28 metals, its plasma frequencies missed the measured ones by 13% in the median and were mostly too high, most of all in the magnets Fe and FeSn, at 1.7 and 2.6 times the measured."}, "notes": ["BoltzTraP2 interpolated the bands from 1368 irreducible k-points. The sums over the Fermi surface are at 300 K, without spin–orbit coupling. The plasma frequency is Drude's, unscreened. All electrons are taken to have one mean free path λ, which isn't calculated. Correlations that make electrons heavier are left out."], "values": {"plasma_frequency_eV": 3.24, "rms_fermi_velocity_1e5_m_per_s": 5.78, "resistivity_times_mean_free_path_1e-16_ohm_m2": 31.3, "lowest_plasma_frequency_eV": 2.98, "highest_plasma_frequency_eV": 3.46, "resistivity_times_mean_free_path_along_best_axis_1e-16_ohm_m2": 28.2, "resistivity_times_mean_free_path_along_worst_axis_1e-16_ohm_m2": 34.3}, "structure": {"cell": {"a": 3.709, "b": 3.972, "c": 4.103}, "sites": [["Hf", "1a", 0, 0, 0], ["Ir", "1f", 0.5, 0.5, 0], ["Pt", "1d", 0.5, 0, 0.5], ["Cu", "1g", 0, 0.5, 0.5]], "relaxed_in": "r²SCAN", "starting_structure": "a calculated one from the Alexandria database"}, "ground_state": {"method": "r²SCAN", "program": "dft", "energy_above_hull_meV_per_atom": 9, "magnetic_order": "none"}, "notes_on_the_results": {"notes": ["The plasma frequency is 3.46 eV along b, 3.26 along c and 2.98 along a, with a root mean square of 3.24. On their own k-mesh, these sums have 0.18 states per eV and atom at the Fermi level.", "The resistivity times λ is 28.2 × 10⁻¹⁶ Ω m² along b, 31.9 along a and 34.3 along c, with a harmonic mean of 31.3."]}, "run_times": {"this_property": ["r²SCAN single point with band energies, 4 runs (4 atoms, 686 k-points): from 13 s (bands at 205 k-points) to 18 s (bands at 540 k-points) on 4 vCPUs (AMD EPYC), summing to 62 s.", "r²SCAN single point with band energies (4 atoms, 686 k-points, bands at 1,368 k-points): 8 s on 16 vCPUs (AMD EPYC).", "BoltzTraP2, band interpolation and Boltzmann transport, 3 runs (4 atoms, 5 bands): from 9 s (205 irreducible k-points) to 16 s (1,368 irreducible k-points) on 4 vCPUs (AMD EPYC), summing to 34 s.", "Together these used 8.5 vCPU-minutes."]}}